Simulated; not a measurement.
{"formula": "Cu2ZnSiS4", "space_group": "Pmn2_1", "property": "orbital make-up of the electronic states", "method": {"name": "r²SCAN, with Löwdin's projections of the states", "program": "our DFT code", "known_error": "In our tests on 61 crystals, our DFT code and VASP agreed within 0.05 eV on a centre and 1 point on a share nine times in ten, but another choice of orbitals often changes a share by 10 to 60% of itself, and typically moves a centre by 0.1 eV, or by 0.3 for an early metal's d and 0.7 for a metal's p."}, "notes": ["Our DFT code projects the states on free atoms' orbitals, made orthogonal by Löwdin's method, and our own script averages over energy, so counts and shares are approximate.", "A shell's centre is the mean energy of the middle 80% of its filled states, over all its element's atoms, and its marks are the means around their 10% and 90% points. Its count includes its share of the bonds, so a formally empty shell has one too.", "In our tests against measurement (in arXiv:1505.05245 and arXiv:2007.11150), r²SCAN put the d states of Zn and Cd 1.6 to 3.2 eV too high.", "Energies are from the valence-band top, and states are counted down to −12 eV, or −17 for Zn 3d, Si 3p and S 3p. A shell may have gaps between its marks, so its centre is a mean and needn't be a level. Weight in a distant band can pull a mark far out, and the centre too.", "The shares of the highest filled and the lowest empty state are means over any states that are degenerate with them. Those within 0.3 eV can differ, since a flatter band nearby can outweigh that state.", "The remaining notes are on the crystal's structure and ground state.", "r²SCAN puts Cu's and Ag's filled d levels too high, so such a compound's gap is typically 0.6 to 1.1 eV too narrow, and can close."], "caution": "Some of these results are doubtful; see the notes after them.", "structure": {"cell": {"a": 7.311, "b": 6.411, "c": 6.116}, "sites": [["Cu", "4b", 0.248, 0.1718, 0], ["Zn", "2a", 0, 0.3482, 0.4907], ["Si", "2a", 0, 0.6703, 0.9897], ["S", "2a", 0, 0.3554, 0.8739], ["S", "2a", 0, 0.6803, 0.3405], ["S", "4b", 0.2371, 0.8341, 0.8712]], "relaxed_in": "r²SCAN", "starting_structure": "a measured one from the Crystallography Open Database"}, "values": {"filled_shells": {"Cu 3d": {"electrons_per_atom": 9.8, "centre_eV": -1.81, "lower_mark_eV": -3.9, "upper_mark_eV": -0.7}, "Zn 3d": {"electrons_per_atom": 10.0, "centre_eV": -7.5, "lower_mark_eV": -7.7, "upper_mark_eV": -6.5}, "Si 3p": {"electrons_per_atom": 2.2, "centre_eV": null, "lower_mark_eV": null, "upper_mark_eV": -2.9}, "S 3p": {"electrons_per_atom": 4.9, "centre_eV": -4.39, "lower_mark_eV": -7.2, "upper_mark_eV": -1.2}}, "shares_within_0.3_eV_of_the_valence_band_top_percent": {"Cu 3d": 52, "S 3p": 44, "Si 3p": 1, "the rest": 3}, "shares_within_0.3_eV_of_the_conduction_band_bottom_percent": {"S 3p": 14, "Si 3p": 7, "Cu 3d": 3, "the rest": 76}, "shares_of_the_highest_filled_state_percent": {"Cu 3d": 49, "S 3p": 48, "the rest": 2}, "shares_of_the_lowest_empty_state_percent": {"S 3p": 9, "Si 3p": 4, "Cu 3d": 2, "the rest": 85}}, "ground_state": {"method": "r²SCAN", "program": "our DFT code", "energy_above_hull_meV_per_atom": 0, "magnetic_order": "none"}, "notes_on_the_results": {"notes": ["Part of Si 3p lies far down, among the s bands, which pull its lower mark down to −14.3 eV, and can pull its centre too, which comes out at −8.10 eV, so neither is given as a value.", "The rest of the states lies in shells that aren't named, such as most elements' outer s, or in no orbital, as between the atoms. At the conduction-band bottom it is so large that the named shells are a poor description. Most metals' empty p shells aren't projected on, so their neighbours' counts and shares take in part of that weight."]}, "run_times": {"this_property": ["Our DFT code, r²SCAN single point with density of states (16 atoms, 4×4×4 k-mesh, 648-point k-mesh for the density of states): 27 s on 16 vCPUs (AMD EPYC)."]}}